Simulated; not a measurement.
{"material": "Si₀.₅₉₃₇₅Ge₀.₃₁₂₅Sn₀.₀₉₃₇₅/Si₀.₁₈₇₅Ge₀.₈₁₂₅ on Si₀.₁₈₇₅Ge₀.₈₁₂₅(001)", "family": "junctions of silicon, germanium and tin", "design": {"substrate": "Si0.1875Ge0.8125", "face": "001", "first": "Si0.59375Ge0.3125Sn0.09375", "second": "Si0.1875Ge0.8125"}, "junction": "Si₀.₅₉₃₇₅Ge₀.₃₁₂₅Sn₀.₀₉₃₇₅/Si₀.₁₈₇₅Ge₀.₈₁₂₅ on Si₀.₁₈₇₅Ge₀.₈₁₂₅(001)", "substrate": "Si0.1875Ge0.8125", "face": "001", "method": "VASP. Each layer is strained to the substrate's lattice and relaxed in r²SCAN+rVV10. Its band edges are HSE06's, plus the shift that spin–orbit coupling gives the valence edge in r²SCAN. A superlattice of the two, relaxed in r²SCAN, lines them up. An alloy's conduction edge is the centre of its lowest unfolded valley. Its valence edge comes from the centre of its cell's three top levels, split again by the standard three-band formula, with its parents' calculated splitting under this strain and the cell's own strength of spin–orbit coupling.", "check_against_measurements": {"summary": "Against 19 measured junctions on (001), the barrier for holes missed by 0.10 eV on average, which passed narrowly. Most were measured by only one laboratory each, 17 have pure silicon as one side, and only three differ in tin, by up to 10%. The four barriers for electrons all join silicon to alloys with at most 35% germanium, so those in germanium-rich or tin alloys are unchecked, as are junctions of germanium with its tin alloys, the (110) face and the gaps.", "properties": {"barrier for holes": {"bar": "met", "least_change_taken_as_resolved": "0.2 eV"}, "barrier for electrons": {"bar": "missed, with only four measured junctions against the six needed, though those were 0.05 eV off on average", "least_change_taken_as_resolved": "0.2 eV"}}}, "limits": "The atoms are at rest and the interfaces abrupt. Each layer is taken as coherent and uniform, whether or not it could be grown so. This method's gaps are mostly too small, by up to about 0.3 eV in cubic III–V compounds, 0.5 in cubic II–VI ones and 0.9 in ZnO, so it can close a narrow gap that is really open. Against the centre of the top levels in cells of 256 atoms, in r²SCAN without spin–orbit coupling, an alloy's valence edge was mostly within 0.04 eV, but up to 0.12 too low in alloys of very unlike anions, whose highest, partly localised level lay up to 0.18 above it. The small cell also mixes the valleys, so the conduction edge can lie 0.3 eV above the cell's lowest level, and is then uncertain by about 0.1.", "definition": "A barrier is the step in energy that a carrier meets in passing from the first layer into the second, as the mean of the superlattice's two interfaces. For electrons it is the second layer's conduction edge less the first's, and for holes the first layer's valence edge less the second's.", "barriers_eV": {"HSE06": {"electrons": 0.278, "holes": -0.186}, "HSE06 with spin–orbit coupling": {"electrons": 0.278, "holes": -0.203}}, "alignment_as_calculated": "of type II, with electrons in the first layer and holes in the second, whose edges lie 0.65 eV apart", "first_layer": {"material": "Si0.59375Ge0.3125Sn0.09375", "cell": "one special quasirandom structure of 32 atoms", "unstrained_a_by_Vegards_law_A": 5.603, "mean_strain_in_plane_percent": 0.11, "strain_along_growth_axis_percent": -0.23, "mean_tensile_stress_in_plane_GPa": 0.3, "mean_bond_lengths_A": {"Ge–Ge": 2.451, "Ge–Sn": 2.579, "Si–Ge": 2.415, "Si–Si": 2.368, "Si–Sn": 2.538}, "band_gap_eV": {"HSE06": 0.916, "HSE06 with spin–orbit coupling": 0.85}, "HSE06_valleys_above_conduction_edge_eV": {"Δ": [0.1, 0.1, 0.0], "X": [0.18, 0.19, 0.09], "L": [0.48, 0.49, 0.45, 0.51], "Γ": [1.43]}, "splitting_of_top_two_valence_bands_from_its_parents_under_this_strain_eV": 0.009, "small_cells_own_highest_level_above_the_valence_edge_eV": 0.014, "structure_before_relaxing": {"cell_A": [[7.932, 0.0, 0.0], [0.0, 7.932, 0.0], [0.0, 0.0, 11.195]], "symbols": ["Si", "Si", "Ge", "Si", "Si", "Si", "Ge", "Si", "Si", "Ge", "Si", "Si", "Si", "Ge", "Ge", "Sn", "Sn", "Si", "Si", "Si", "Si", "Si", "Ge", "Ge", "Si", "Ge", "Si", "Ge", "Si", "Sn", "Si", "Ge"], "positions_A": [[0.0, 0.0, 0.7], [1.983, 0.0, 2.099], [1.983, 1.983, 3.498], [0.0, 1.983, 4.898], [0.0, 0.0, 6.297], [1.983, 0.0, 7.696], [1.983, 1.983, 9.096], [0.0, 1.983, 10.495], [0.0, 3.966, 0.7], [1.983, 3.966, 2.099], [1.983, 5.949, 3.498], [0.0, 5.949, 4.898], [0.0, 3.966, 6.297], [1.983, 3.966, 7.696], [1.983, 5.949, 9.096], [0.0, 5.949, 10.495], [3.966, 0.0, 0.7], [5.949, 0.0, 2.099], [5.949, 1.983, 3.498], [3.966, 1.983, 4.898], [3.966, 0.0, 6.297], [5.949, 0.0, 7.696], [5.949, 1.983, 9.096], [3.966, 1.983, 10.495], [3.966, 3.966, 0.7], [5.949, 3.966, 2.099], [5.949, 5.949, 3.498], [3.966, 5.949, 4.898], [3.966, 3.966, 6.297], [5.949, 3.966, 7.696], [5.949, 5.949, 9.096], [3.966, 5.949, 10.495]]}, "structure_after_relaxing": {"cell_A": [[7.932, 0.0, 0.0], [0.0, 7.932, 0.0], [0.0, 0.0, 11.18]], "symbols": ["Si", "Si", "Ge", "Si", "Si", "Si", "Ge", "Si", "Si", "Ge", "Si", "Si", "Si", "Ge", "Ge", "Sn", "Sn", "Si", "Si", "Si", "Si", "Si", "Ge", "Ge", "Si", "Ge", "Si", "Ge", "Si", "Sn", "Si", "Ge"], "positions_A": [[0.005, 0.109, 0.845], [1.874, -0.008, 2.215], [1.981, 1.955, 3.55], [-0.012, 1.976, 4.911], [-0.006, -0.004, 6.279], [1.991, 0.021, 7.608], [1.935, 1.964, 9.058], [0.016, 1.953, 10.56], [-0.005, 3.858, 0.759], [1.991, 3.971, 2.108], [1.932, 5.973, 3.502], [0.014, 5.956, 4.885], [0.083, 3.97, 6.147], [1.974, 3.937, 7.575], [2.044, 5.959, 8.942], [-0.011, 5.98, 10.519], [3.959, -0.012, 0.788], [6.055, 0.022, 2.247], [5.955, 1.973, 3.572], [3.98, 1.958, 4.884], [3.971, 0.045, 6.283], [5.939, 0.006, 7.644], [6.001, 1.886, 9.143], [3.951, 2.06, 10.451], [3.975, 3.972, 0.694], [5.944, 3.943, 2.136], [5.998, 5.958, 3.524], [3.95, 5.981, 4.857], [3.889, 3.93, 6.151], [5.963, 3.968, 7.615], [5.877, 6.058, 9.024], [3.975, 5.87, 10.411]]}}, "second_layer": {"material": "Si0.1875Ge0.8125", "cell": "one special quasirandom structure of 32 atoms", "unstrained_a_by_Vegards_law_A": 5.609, "mean_strain_in_plane_percent": 0.0, "strain_along_growth_axis_percent": -0.16, "mean_tensile_stress_in_plane_GPa": 0.1, "mean_bond_lengths_A": {"Ge–Ge": 2.442, "Si–Ge": 2.404, "Si–Si": 2.364}, "band_gap_eV": {"HSE06": 1.008, "HSE06 with spin–orbit coupling": 0.926}, "HSE06_valleys_above_conduction_edge_eV": {"Δ": [0.04, 0.04, 0.0], "L": [0.02, 0.03, 0.04, 0.03], "X": [0.16, 0.15, 0.12], "Γ": [0.48]}, "splitting_of_top_two_valence_bands_from_its_parents_under_this_strain_eV": 0.0, "small_cells_own_highest_level_above_the_valence_edge_eV": 0.002, "structure_before_relaxing": {"cell_A": [[7.932, 0.0, 0.0], [0.0, 7.932, 0.0], [0.0, 0.0, 11.218]], "symbols": ["Ge", "Ge", "Si", "Ge", "Si", "Ge", "Ge", "Ge", "Ge", "Ge", "Ge", "Ge", "Si", "Ge", "Ge", "Ge", "Ge", "Si", "Ge", "Ge", "Ge", "Ge", "Ge", "Ge", "Ge", "Ge", "Si", "Ge", "Ge", "Si", "Ge", "Ge"], "positions_A": [[0.0, 0.0, 0.701], [1.983, 0.0, 2.103], [1.983, 1.983, 3.506], [0.0, 1.983, 4.908], [0.0, 0.0, 6.31], [1.983, 0.0, 7.712], [1.983, 1.983, 9.115], [0.0, 1.983, 10.517], [0.0, 3.966, 0.701], [1.983, 3.966, 2.103], [1.983, 5.949, 3.506], [0.0, 5.949, 4.908], [0.0, 3.966, 6.31], [1.983, 3.966, 7.712], [1.983, 5.949, 9.115], [0.0, 5.949, 10.517], [3.966, 0.0, 0.701], [5.949, 0.0, 2.103], [5.949, 1.983, 3.506], [3.966, 1.983, 4.908], [3.966, 0.0, 6.31], [5.949, 0.0, 7.712], [5.949, 1.983, 9.115], [3.966, 1.983, 10.517], [3.966, 3.966, 0.701], [5.949, 3.966, 2.103], [5.949, 5.949, 3.506], [3.966, 5.949, 4.908], [3.966, 3.966, 6.31], [5.949, 3.966, 7.712], [5.949, 5.949, 9.115], [3.966, 5.949, 10.517]]}, "structure_after_relaxing": {"cell_A": [[7.932, 0.0, 0.0], [0.0, 7.932, 0.0], [0.0, 0.0, 11.2]], "symbols": ["Ge", "Ge", "Si", "Ge", "Si", "Ge", "Ge", "Ge", "Ge", "Ge", "Ge", "Ge", "Si", "Ge", "Ge", "Ge", "Ge", "Si", "Ge", "Ge", "Ge", "Ge", "Ge", "Ge", "Ge", "Ge", "Si", "Ge", "Ge", "Si", "Ge", "Ge"], "positions_A": [[-0.031, -0.001, 0.73], [1.979, 0.026, 2.129], [1.974, 1.986, 3.519], [0.019, 1.984, 4.923], [-0.001, 0.001, 6.287], [1.955, -0.004, 7.671], [1.975, 1.979, 9.095], [-0.014, 1.981, 10.506], [-0.001, 3.965, 0.712], [1.979, 3.939, 2.129], [1.973, 5.945, 3.519], [-0.035, 5.95, 4.923], [-0.029, 3.967, 6.303], [1.956, 3.971, 7.673], [1.976, 5.953, 9.095], [-0.004, 5.949, 10.506], [3.998, -0.001, 0.729], [5.953, -0.025, 2.129], [5.958, 1.957, 3.491], [3.947, 1.985, 4.876], [3.966, 0.001, 6.287], [5.977, 0.005, 7.67], [5.958, 2.011, 9.064], [3.98, 1.981, 10.494], [3.967, 3.965, 0.712], [5.954, 3.993, 2.129], [5.958, 5.975, 3.492], [4.0, 5.95, 4.876], [3.997, 3.967, 6.303], [5.976, 3.962, 7.67], [5.959, 5.923, 9.064], [3.972, 5.949, 10.493]]}}, "superlattice_before_relaxing": {"cell_A": [[7.932, 0.0, 0.0], [0.0, 7.932, 0.0], [0.0, 0.0, 33.57]], "symbols": ["Si", "Si", "Ge", "Si", "Si", "Si", "Ge", "Si", "Si", "Ge", "Si", "Si", "Si", "Ge", "Ge", "Sn", "Sn", "Si", "Si", "Si", "Si", "Si", "Ge", "Ge", "Si", "Ge", "Si", "Ge", "Si", "Sn", "Si", "Ge", "Si", "Si", "Ge", "Si", "Si", "Ge", "Si", "Si", "Sn", "Si", "Si", "Si", "Si", "Ge", "Si", "Ge", "Ge", "Ge", "Si", "Ge", "Si", "Ge", "Ge", "Ge", "Ge", "Ge", "Ge", "Ge", "Si", "Ge", "Ge", "Ge", "Ge", "Si", "Ge", "Ge", "Ge", "Ge", "Ge", "Ge", "Ge", "Ge", "Si", "Ge", "Ge", "Si", "Ge", "Ge", "Ge", "Ge", "Si", "Ge", "Ge", "Ge", "Ge", "Ge", "Ge", "Si", "Ge", "Ge", "Ge", "Ge", "Si", "Ge"], "positions_A": [[0.005, 0.109, 0.845], [1.874, 7.924, 2.215], [1.981, 1.955, 3.55], [7.921, 1.976, 4.911], [7.926, 7.928, 6.279], [1.991, 0.021, 7.608], [1.935, 1.964, 9.058], [0.016, 1.953, 10.56], [7.927, 3.858, 0.759], [1.991, 3.971, 2.108], [1.932, 5.973, 3.502], [0.014, 5.956, 4.885], [0.083, 3.97, 6.147], [1.974, 3.937, 7.575], [2.044, 5.959, 8.942], [7.921, 5.98, 10.519], [3.959, 7.921, 0.788], [6.055, 0.022, 2.247], [5.955, 1.973, 3.572], [3.98, 1.958, 4.884], [3.971, 0.045, 6.283], [5.939, 0.006, 7.644], [6.001, 1.886, 9.143], [3.951, 2.06, 10.451], [3.975, 3.972, 0.694], [5.944, 3.943, 2.136], [5.998, 5.958, 3.524], [3.95, 5.981, 4.857], [3.889, 3.93, 6.151], [5.963, 3.968, 7.615], [5.877, 6.058, 9.024], [3.975, 5.87, 10.411], [0.005, 0.109, 12.026], [1.874, 7.924, 13.396], [1.981, 1.955, 14.73], [7.921, 1.976, 16.091], [7.927, 3.858, 11.939], [1.991, 3.971, 13.288], [1.932, 5.973, 14.682], [0.014, 5.956, 16.066], [3.959, 7.921, 11.968], [6.055, 0.022, 13.428], [5.955, 1.973, 14.752], [3.98, 1.958, 16.064], [3.975, 3.972, 11.874], [5.944, 3.943, 13.316], [5.998, 5.958, 14.704], [3.95, 5.981, 16.038], [7.901, 7.931, 17.5], [1.979, 0.026, 18.899], [1.974, 1.986, 20.289], [0.019, 1.984, 21.694], [7.931, 0.001, 23.057], [1.955, 7.928, 24.442], [1.975, 1.979, 25.865], [7.919, 1.981, 27.277], [7.931, 3.965, 17.483], [1.979, 3.939, 18.9], [1.973, 5.945, 20.289], [7.897, 5.95, 21.694], [7.904, 3.967, 23.073], [1.956, 3.971, 24.443], [1.976, 5.953, 25.865], [7.928, 5.949, 27.277], [3.998, 7.931, 17.5], [5.953, 7.907, 18.899], [5.958, 1.957, 20.261], [3.947, 1.985, 21.647], [3.966, 0.001, 23.057], [5.977, 0.005, 24.441], [5.958, 2.011, 25.835], [3.98, 1.981, 27.264], [3.967, 3.965, 17.482], [5.954, 3.993, 18.9], [5.958, 5.975, 20.263], [4.0, 5.95, 21.647], [3.997, 3.967, 23.074], [5.976, 3.962, 24.441], [5.959, 5.923, 25.835], [3.972, 5.949, 27.264], [7.901, 7.931, 28.7], [1.979, 0.026, 30.099], [1.974, 1.986, 31.489], [0.019, 1.984, 32.894], [7.931, 3.965, 28.683], [1.979, 3.939, 30.099], [1.973, 5.945, 31.489], [7.897, 5.95, 32.894], [3.998, 7.931, 28.7], [5.953, 7.907, 30.099], [5.958, 1.957, 31.461], [3.947, 1.985, 32.847], [3.967, 3.965, 28.682], [5.954, 3.993, 30.1], [5.958, 5.975, 31.463], [4.0, 5.95, 32.847]]}, "superlattice_after_relaxing": {"cell_A": [[7.932, 0.0, 0.0], [0.0, 7.932, 0.0], [0.0, 0.0, 33.57]], "symbols": ["Si", "Si", "Ge", "Si", "Si", "Si", "Ge", "Si", "Si", "Ge", "Si", "Si", "Si", "Ge", "Ge", "Sn", "Sn", "Si", "Si", "Si", "Si", "Si", "Ge", "Ge", "Si", "Ge", "Si", "Ge", "Si", "Sn", "Si", "Ge", "Si", "Si", "Ge", "Si", "Si", "Ge", "Si", "Si", "Sn", "Si", "Si", "Si", "Si", "Ge", "Si", "Ge", "Ge", "Ge", "Si", "Ge", "Si", "Ge", "Ge", "Ge", "Ge", "Ge", "Ge", "Ge", "Si", "Ge", "Ge", "Ge", "Ge", "Si", "Ge", "Ge", "Ge", "Ge", "Ge", "Ge", "Ge", "Ge", "Si", "Ge", "Ge", "Si", "Ge", "Ge", "Ge", "Ge", "Si", "Ge", "Ge", "Ge", "Ge", "Ge", "Ge", "Si", "Ge", "Ge", "Ge", "Ge", "Si", "Ge"], "positions_A": [[-0.017, -0.005, 0.78], [1.861, 7.897, 2.168], [1.953, 1.943, 3.509], [7.923, 1.97, 4.913], [7.926, 7.929, 6.285], [1.992, 0.024, 7.606], [1.936, 1.962, 9.059], [0.021, 1.948, 10.565], [7.921, 3.968, 0.742], [1.974, 3.998, 2.113], [1.936, 5.984, 3.512], [0.015, 5.961, 4.892], [0.084, 3.968, 6.146], [1.978, 3.932, 7.571], [2.046, 5.96, 8.936], [7.926, 5.986, 10.523], [3.984, 7.924, 0.781], [6.073, 0.004, 2.241], [5.978, 1.967, 3.556], [3.974, 1.95, 4.843], [3.97, 0.054, 6.276], [5.937, 0.009, 7.644], [6.001, 1.881, 9.151], [3.947, 2.053, 10.457], [3.978, 3.972, 0.744], [5.959, 3.958, 2.15], [5.994, 5.961, 3.542], [3.95, 5.984, 4.869], [3.888, 3.916, 6.137], [5.96, 3.963, 7.616], [5.875, 6.062, 9.027], [3.97, 5.877, 10.415], [0.018, 0.113, 12.046], [1.872, 7.934, 13.453], [1.987, 1.991, 14.779], [7.894, 2.009, 16.097], [7.93, 3.855, 11.935], [1.994, 3.971, 13.284], [1.928, 5.946, 14.703], [-0.003, 5.923, 16.067], [3.946, 7.921, 11.992], [6.058, 0.025, 13.432], [5.949, 1.985, 14.747], [4.008, 1.978, 16.102], [3.973, 3.973, 11.867], [5.941, 3.943, 13.3], [6.003, 5.95, 14.689], [3.968, 5.96, 16.021], [7.9, 7.927, 17.436], [1.967, 0.028, 18.871], [1.969, 1.988, 20.267], [0.018, 1.986, 21.683], [7.932, 0.001, 23.05], [1.958, 7.928, 24.435], [1.978, 1.973, 25.867], [7.92, 1.968, 27.277], [7.921, 3.972, 17.46], [1.979, 3.939, 18.87], [1.971, 5.946, 20.265], [7.899, 5.95, 21.684], [7.903, 3.967, 23.07], [1.956, 3.97, 24.443], [1.979, 5.958, 25.868], [7.928, 5.961, 27.279], [3.997, 7.945, 17.484], [5.964, 7.901, 18.871], [5.962, 1.954, 20.239], [3.946, 1.983, 21.625], [3.965, 0.003, 23.043], [5.973, 0.005, 24.434], [5.955, 2.007, 25.836], [3.979, 1.981, 27.278], [3.977, 3.958, 17.452], [5.952, 4.002, 18.889], [5.96, 5.98, 20.251], [3.997, 5.953, 21.631], [3.996, 3.966, 23.061], [5.975, 3.962, 24.439], [5.955, 5.925, 25.837], [3.972, 5.948, 27.279], [7.9, 7.932, 28.733], [1.987, 0.027, 30.135], [1.963, 1.998, 31.518], [0.019, 1.975, 32.952], [7.935, 3.963, 28.66], [1.953, 3.937, 30.107], [1.962, 5.932, 31.518], [7.889, 5.955, 32.946], [4.0, 7.931, 28.721], [5.947, 7.908, 30.139], [5.968, 1.976, 31.491], [3.945, 2.088, 32.857], [3.965, 3.964, 28.707], [5.98, 3.989, 30.095], [5.971, 5.952, 31.478], [4.011, 5.841, 32.842]]}, "run_times": ["r²SCAN+rVV10 relaxation of a strained layer in VASP, 2 runs (32 atoms): 1,126 to 3,062 s each on 16 vCPUs (AMD EPYC).", "r²SCAN and HSE06 levels of a strained layer in VASP, 2 runs (32 atoms): 1,628 to 1,798 s each on 16 vCPUs (AMD EPYC).", "r²SCAN levels of a strained layer, without and with spin–orbit coupling, in VASP, 2 runs (32 atoms): 421 to 599 s each on 16 vCPUs (AMD EPYC).", "r²SCAN relaxation of the superlattice in VASP (96 atoms): 1,712 s on 60 vCPUs (Intel Xeon)."]}